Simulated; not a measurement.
{"formula": "Zr6C5O", "space_group": "C2/m", "property": "phonon-limited electrical resistivity", "method": {"name": "Harmonic phonons and their coupling to the electrons by linear response in r²SCAN, without spin–orbit coupling, and then the Boltzmann equation, whose result our own script scales to the converged plasma energy", "program": "dft", "known_error": "In our tests it gave 0.35 to 1.6 times the measured resistivities of 37 compounds, and typically 0.85 times."}, "notes": ["The mesh of phonons stands for a supercell 11 Å wide. The electrons' smearing of 0.4 eV, with which the phonons were calculated, can hide a weak charge-density wave. For the sums over the Fermi surface, the phonons and their coupling were interpolated onto a much denser mesh.", "The resistivity that is given without an axis is the inverse of the conductivity's mean over directions, the mean free path is a mean too, and the plasma energy a root mean square.", "In our tests on 20 superconductors, λ in r²SCAN was typically 1.5 times the value inferred from experiment."], "caution": "Some of these results are doubtful; see the notes after them.", "values": {"resistivity_300K_microohm_cm": 16, "principal_resistivity_300K_microohm_cm": [16, 16, 16], "directions_of_principal_resistivity": ["at 23° to a", "at 42° to c", "along b"], "resistivity_rise_300K_percent_per_K": 0.49, "resistivity_77K_microohm_cm": 0.99, "resistivity_of_8nm_wire_along_best_of_three_axes_300K_microohm_cm": 37, "current_weighted_mean_free_path_300K_nm": 10, "drude_lifetime_300K_fs": 13, "electronic_thermal_conductivity_by_wiedemann_franz_300K_W_per_m_K": 45, "plasma_energy_eV": 4.8, "principal_plasma_energy_eV": [4.8, 4.8, 4.8], "directions_of_principal_plasma_energy": ["along b", "at 31° to a", "at 12° to c"], "root_mean_square_fermi_speed_1e6_m_per_s": 0.74, "states_of_both_spins_at_fermi_level_per_eV_per_atom": 0.21, "electron_phonon_coupling_lambda": 0.37, "transport_electron_phonon_coupling": 0.42, "phonon_energy_below_which_half_of_the_transport_coupling_lies_meV": 43, "phonon_energy_below_which_half_of_the_resistivity_at_77K_lies_meV": 22}, "structure": {"cell": {"a": 5.75, "b": 9.955, "c": 5.75, "beta": 109.55}, "sites": [["Zr", "4i", 0.2447, 0, 0.7567], ["Zr", "8j", 0.2457, 0.1701, 0.2474], ["C", "2a", 0, 0, 0], ["C", "4g", 0, 0.3326, 0], ["C", "4h", 0, 0.1672, 0.5], ["O", "2d", 0, 0.5, 0.5]], "relaxed_in": "r²SCAN", "starting_structure": "a calculated one from the Alexandria database"}, "ground_state": {"method": "r²SCAN", "program": "dft", "energy_above_hull_meV_per_atom": 0, "magnetic_order": "none"}, "notes_on_the_results": {"notes": ["In μΩ cm, the resistivity is 1207 times the transport coupling, λ_tr, over the square of the plasma energy in eV, times 0.76 for how fully 300 K excites the phonons, and times 0.97 for the rest: the current favours the states that scatter least, and the bands change within kT of the Fermi level. The rise with temperature and the value at 77 K are by Ziman's formula, which at 77 K lay 10 to 80% above the full Boltzmann equation in our tests.", "The wire is a square one along b, the best of three directions at right angles, whose walls scatter every electron diffusely. Wires in other directions may differ: in our two tests on cubic metals, they gave up to 7% more in NiAl, and about twice as much in ReO₃.", "The mean free path isn't scaled to the converged plasma energy, and its convergence with the mesh for the Fermi surface wasn't checked. With an eighth of the points on the mesh for the Fermi surface, the resistivity comes out 1% lower, and the wire's differs by 1%. The full mesh's density of states is within 3% of the converged one. The phonons' own mesh wasn't refined. At q = (0, 0, 0.5), q = (0, 1, 0.5) and q = (0.5, 0.5, 0) in the reciprocal axes of the cell that is given, where a distortion would double the primitive cell, the phonons are merely interpolated, so an instability there could be missed."]}, "run_times": {"this_property": ["r²SCAN single point (12 atoms, 63 k-points): 12 s on 4 vCPUs (Intel Xeon).", "r²SCAN single point (12 atoms, 576 k-points): 9 s on 16 vCPUs (AMD EPYC).", "r²SCAN relaxation (12 atoms, 256 k-points, 4 steps): 21 s on 16 vCPUs (Intel Xeon).", "r²SCAN DFPT electron–phonon coupling with its ground state, Boltzmann resistivity and Eliashberg equations (12 atoms, 216 k-points, 8-point q-mesh, 4,096-point fine k- and q-mesh): 85 min on 60 vCPUs (Intel Xeon).", "Together these used 86 vCPU-hours."]}}